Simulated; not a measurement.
{"formula": "AgNi(SO4)2", "space_group": "C2/m", "property": "altermagnetism and spin splitting", "method": {"name": "r²SCAN+U (U = 2.4 eV on Ni)", "program": "dft", "known_error": "Its classing of a given order agreed with a second analysis for all 137 antiferromagnets in our tests, so it is as sure as the calculated order and structure."}, "notes": ["The remaining notes are on the crystal's structure and ground state.", "r²SCAN+U can choose the wrong magnetic order, or give one to a crystal that really has none."], "caution": "The crystal's structure or ground state is in some doubt; see the notes after the results.", "structure": {"cell": {"a": 8.042, "b": 5.249, "c": 6.852, "beta": 93.12}, "sites": [["Ag", "2a", 0, 0, 0], ["Ni", "2c", 0, 0, 0.5], ["S", "4i", 0.3484, 0, 0.272], ["O", "4i", 0.2405, 0, 0.4352], ["O", "4i", 0.2583, 0, 0.0776], ["O", "8j", 0.0428, 0.2691, 0.7188]], "relaxed_in": "r²SCAN+U (U = 2.4 eV on Ni)", "starting_structure": "a calculated one, made by putting other elements into a structure from the Materials Project or the Crystallography Open Database and relaxing it with the learned potential PET-OMat"}, "values": {"is_altermagnet": false, "largest_spin_moment_within_a_sphere_μB": 1.73}, "ground_state": {"method": "r²SCAN+U", "program": "dft", "energy_above_hull_meV_per_atom": 7, "magnetic_order": "antiferromagnetic"}, "notes_on_the_results": {"notes": ["In the calculated order, spins are parallel out to 3.43 Å, and opposed in all of the Ag–Ag pairs at 4.80 Å and in all of the Ni–Ni pairs at 4.80 Å. The real crystal's pattern can be another.", "It isn't an altermagnet, since a translation takes one spin's atoms to the other's, which makes the two spins' bands the same at every k-point. None of the orders that were searched is one.", "The remaining notes are on the crystal's structure and ground state.", "The crystal lies 7 meV per atom above another structure of this formula, one from our own calculations in space group P-1.", "The crystal has moments on Ag, which has no U, and in our tests on such compounds so narrow a gap in r²SCAN+U was typically a seventh of HSE06's."]}}